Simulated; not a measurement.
{"formula": "MgBi2", "space_group": "P4/nmm", "property": "plasma frequency and Fermi velocity", "method": {"name": "r²SCAN+rVV10", "program": "The DFT code and BoltzTraP2 26.3.1", "known_error": "In our tests on 28 metals, its plasma frequencies missed the measured ones by 13% in the median and were mostly too high, most of all in the magnets Fe and FeSn, at 1.7 and 2.6 times the measured."}, "notes": ["BoltzTraP2 interpolated the bands from 13485 irreducible k-points. The sums over the Fermi surface are at 300 K, without spin–orbit coupling. The plasma frequency is Drude's, unscreened. All electrons are taken to have one mean free path λ, which isn't calculated. Correlations that make electrons heavier are left out."], "caution": "The crystal's structure or ground state is in some doubt; see the notes after the results.", "structure": {"origin_choice": 2, "cell": {"a": 4.585, "c": 8.731}, "sites": [["Mg", "2c", 0.25, 0.25, 0.2355], ["Bi", "2a", 0.75, 0.25, 0], ["Bi", "2c", 0.25, 0.25, 0.5629]], "relaxed_in": "r²SCAN+rVV10", "starting_structure": "a calculated one from the Alexandria database"}, "values": {"plasma_frequency_eV": 4.59, "rms_fermi_velocity_1e5_m_per_s": 8.7, "resistivity_times_mean_free_path_1e-16_ohm_m2": 22.6, "lowest_plasma_frequency_eV": 1.23, "highest_plasma_frequency_eV": 5.56, "resistivity_times_mean_free_path_along_best_axis_1e-16_ohm_m2": 15.7, "resistivity_times_mean_free_path_along_worst_axis_1e-16_ohm_m2": 190}, "ground_state": {"method": "r²SCAN+rVV10", "program": "dft", "energy_above_hull_meV_per_atom": 144, "magnetic_order": "none"}, "notes_on_the_results": {"notes": ["The plasma frequency is 5.56 eV in the ab plane and 1.23 along c, with a root mean square of 4.59. On their own k-mesh, these sums have 0.33 states per eV and atom at the Fermi level.", "The resistivity times λ is 15.7 × 10⁻¹⁶ Ω m² in the ab plane and 190 along c, with a harmonic mean of 22.6.", "The remaining notes are on the crystal's structure and ground state.", "Another structure of this formula, one from the Materials Project in space group C2/m, lies 33 meV per atom below the crystal.", "Spin–orbit coupling takes the ground state's density of states at the Fermi level from 0.28 to 0.40 per eV per atom."]}, "run_times": {"this_property": ["r²SCAN+rVV10 single point with band energies (6 atoms, 294 k-points, bands at 50 k-points): 19 s on 4 vCPUs (Intel Xeon).", "r²SCAN+rVV10 single point with band energies, 17 runs (6 atoms, 294 k-points): from 6 s (bands at 126 k-points) to 48 s (bands at 2,697 k-points) on 16 vCPUs (Intel Xeon), summing to 6.6 min.", "BoltzTraP2, band interpolation and Boltzmann transport, 5 runs (6 atoms, 6 bands): from 6 s (50 irreducible k-points) to 30 s (1,800 irreducible k-points) on 4 vCPUs (AMD EPYC), summing to 59 s.", "BoltzTraP2, band interpolation and Boltzmann transport, 2 runs (6 atoms, 6 bands): 2.4 min (4,851 irreducible k-points) and 18 min (13,485 irreducible k-points) on 32 vCPUs (AMD EPYC).", "Together these used 13 vCPU-hours."]}}